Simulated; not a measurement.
{"formula": "LaBiO3", "space_group": "R3c", "property": "Seebeck coefficient against doping and temperature", "of": {"carriers": "holes"}, "method": {"name": "Boltzmann equation at a constant relaxation time, on r²SCAN's bands with spin–orbit coupling", "program": "The DFT code and BoltzTraP2 26.3.1"}, "notes": ["BoltzTraP2 interpolated the bands from 220 k-points that symmetry leaves distinct, and misses further points near the edges by about 2 meV.", "Each mass is that of one parabolic band with as many holes and the same conductivity or Seebeck coefficient.", "The values without an axis are for grains of all orientations side by side.", "While one sign of carrier conducts, the coefficient depends on how the relaxation time changes with energy, and not on its length. The second set of values has scattering in proportion to the density of states, which in doped crystals missed measurements by more, nearly always falling short, and sometimes had the wrong sign.", "Doping only moves the Fermi level in the static crystal's bands, which is crude at 10²¹ per cm³. Phonon drag and polarons are left out, and whether the crystal can be so doped or so heated isn't calculated.", "The remaining notes are on the crystal's structure and ground state.", "With spin–orbit coupling a gap in r²SCAN is usually too narrow, so it needn't be nearer the real one than the gap without."], "caution": "Some of these results are doubtful; see the notes after them.", "values": {"net_doping_per_cm3": [1e+18, 1e+19, 1e+20, 1e+21], "seebeck_coefficient_microvolt_per_K": {"300 K": [736, 538, 343, 173], "600 K": [830, 631, 433, 238], "900 K": [854, 656, 457, 258]}, "seebeck_coefficient_with_scattering_by_density_of_states_microvolt_per_K": {"300 K": [643, 445, 249, 71], "600 K": [757, 558, 361, 171], "900 K": [812, 614, 415, 220]}, "seebeck_coefficient_by_axis_microvolt_per_K": {"a": {"300 K": [736, 538, 344, 176], "600 K": [833, 635, 437, 242], "900 K": [858, 659, 461, 262]}, "c": {"300 K": [735, 537, 342, 168], "600 K": [821, 623, 425, 229], "900 K": [846, 647, 449, 249]}}, "conductivity_over_relaxation_time_1e18_per_ohm_m_s": {"300 K": [0.006, 0.06, 0.59, 5.0], "600 K": [0.0034, 0.034, 0.34, 3.2], "900 K": [0.0024, 0.024, 0.24, 2.3]}, "conductivity_over_relaxation_time_by_axis_1e18_per_ohm_m_s": {"a": {"300 K": [0.0062, 0.062, 0.61, 5.1], "600 K": [0.0036, 0.036, 0.36, 3.3], "900 K": [0.0026, 0.026, 0.26, 2.4]}, "c": {"300 K": [0.0057, 0.057, 0.56, 4.7], "600 K": [0.0031, 0.031, 0.31, 2.8], "900 K": [0.0021, 0.021, 0.21, 2.0]}}, "fermi_level_below_the_valence_band_top_eV": {"300 K": [-0.16, -0.1, -0.04, 0.04], "600 K": [-0.39, -0.27, -0.15, -0.03], "900 K": [-0.64, -0.46, -0.28, -0.1]}, "conductivity_mass_in_electron_masses": {"300 K": [4.7, 4.7, 4.8, 5.6], "600 K": [8.2, 8.2, 8.3, 8.9], "900 K": [12, 12, 12, 12]}, "seebeck_mass_in_electron_masses": {"300 K": [6.5, 6.5, 6.7, 7.6], "600 K": [6.8, 6.8, 6.7, 6.6], "900 K": [5.4, 5.4, 5.4, 5.2]}, "highest_power_factor_over_relaxation_time_1e10_W_per_m_K2_s": {"300 K": 15, "600 K": 18, "900 K": 15}, "doping_at_that_power_factor_per_cm3": {"300 K": 1e+21, "600 K": 1e+21, "900 K": 1e+21}, "seebeck_coefficient_at_that_power_factor_microvolt_per_K": {"300 K": 173, "600 K": 238, "900 K": 258}, "gap_of_these_bands_eV": 3.23}, "structure": {"cell": {"a": 6.343, "c": 14.748}, "sites": [["La", "6a", 0, 0, 0], ["Bi", "6a", 0, 0, 0.2247], ["O", "18b", 0.0137, 0.27, 0.1279]], "relaxed_in": "r²SCAN", "starting_structure": "a calculated one from the Materials Project"}, "ground_state": {"method": "r²SCAN", "program": "dft", "energy_above_hull_meV_per_atom": 83, "magnetic_order": "none"}, "notes_on_the_results": {"notes": ["The bands have a gap of 3.23 eV, against a gap of 3.70 eV without spin–orbit coupling. r²SCAN puts empty f bands too low and filled ones too high, so these results would be unreliable if the narrow f bands of La lay near a band edge, which this calculation doesn't tell.", "Within 0.3 eV of their top, the valence bands have maxima at the zone-boundary point k = (0, 0, 1.5) (one valley, shared by 2 bands), at a point near k = (0.35, 0.35, 0) (6 valleys, in one spin–orbit branch, 0.07 eV lower), at a point near k = (0.31, 0.39, 0.5) (2 valleys, in one spin–orbit branch, 0.08 eV lower) and at a point near k = (0.35, 0.35, 0) (6 valleys, in one spin–orbit branch, 0.11 eV lower). Here k is in the reciprocal axes of the conventional cell. Valleys with a barrier of under 15 meV between them count as one. Where the coupling parts the spins, a valley that is named for a point may lie beside it.", "The highest power factor is sought among the dopings of 10¹⁷ to 10²¹ per cm³ that give the coefficient the carriers' own sign, and leave the Fermi level within 0.5 eV of the gap. At 300, 600 and 900 K it is still rising at one of those limits.", "The remaining notes are on the crystal's structure and ground state.", "Without spin–orbit coupling, a wide gap in r²SCAN of an oxide of Bi is typically within about 10% of the measured edge of absorption."], "on_the_method": {"known_error": "In our only tests with gaps over 1 eV in r²SCAN, on three oxides and TiCoSb, whose gaps reach 2.2 eV, it fell short of all 14 measured coefficients, typically by a third."}}, "run_times": {"this_property": ["r²SCAN+SOC single point with band energies, 3 runs (10 atoms, 4×4×4 k-mesh): from 16 s (bands at 32 k-points) to 53 s (bands at 175 k-points) on 16 vCPUs (AMD EPYC), summing to 90 s.", "BoltzTraP2, band interpolation and Boltzmann transport (10 atoms, 18 bands, 220 irreducible k-points): 9 s on 4 vCPUs (AMD EPYC).", "BoltzTraP2, band interpolation and search for valleys (10 atoms, 18 bands, 220 irreducible k-points): 3 s on 4 vCPUs (AMD EPYC).", "Together these used 25 vCPU-minutes."]}}